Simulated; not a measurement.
{"formula": "Mg2RhSi3", "space_group": "P6_3/mmc", "property": "electric field gradients and quadrupole couplings", "method": {"name": "r²SCAN", "program": "dft", "known_error": "In our tests on 74 crystals, 83 quadrupole couplings of various elements lay typically 10% from the measured ones, and within 25% four times in five, though small ones can be far off."}, "notes": ["The gradients are for atoms at rest. Vzz is the tensor's principal value of largest size. A coupling is the size of eQVzz/h, for the isotope's tabulated quadrupole moment Q (Stone, IAEA, INDC(NDS)-0833, 2021). A site's number counts its element's sites in the structure's order."], "caution": "Some of these results are doubtful; see the notes after them.", "values": {"sites": {"Mg1": {"Vzz_1e21_V_per_m2": 0.71, "asymmetry": 0.0, "Vzz_axis": "along c", "isotope": "25Mg", "quadrupole_coupling_size_MHz": 3.42, "highest_NQR_line_MHz": 1.02}, "Mg2": {"Vzz_1e21_V_per_m2": 1.85, "asymmetry": 0.46, "Vzz_axis": "at right angles to c", "isotope": "25Mg", "quadrupole_coupling_size_MHz": 8.93, "highest_NQR_line_MHz": 2.58}, "Rh": {"Vzz_1e21_V_per_m2": 7.38, "asymmetry": 0.0}, "Si": {"Vzz_1e21_V_per_m2": -3.87, "asymmetry": 0.64}}}, "structure": {"cell": {"a": 8.211, "c": 6.586}, "sites": [["Mg", "2b", 0, 0, 0.25], ["Mg", "6h", 0.474, 0.948, 0.25], ["Rh", "4f", "1/3", "2/3", 0.5326], ["Si", "12k", 0.1677, 0.3354, 0.5527]], "relaxed_in": "r²SCAN", "starting_structure": "a calculated one from the Open Quantum Materials Database"}, "ground_state": {"method": "r²SCAN", "program": "dft", "energy_above_hull_meV_per_atom": 124, "magnetic_order": "none"}, "notes_on_the_results": {"notes": ["At Rh and Si, a coarser mesh of k-points may change the gradient by up to a quarter, or by 0.04 × 10²¹ V/m² where it is small."]}, "run_times": {"this_property": ["r²SCAN single point with electric field gradients, 2 runs (24 atoms): 13 s (288 k-points) and 32 s (640 k-points) on 16 vCPUs (Intel Xeon)."]}}